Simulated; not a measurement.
{"formula": "Ca2Ag3In2", "space_group": "C2/m", "property": "orbital make-up of the electronic states", "method": {"name": "r²SCAN, with Löwdin's projections of the states", "program": "our DFT code", "known_error": "In our tests on 61 crystals, our DFT code and VASP agreed within 0.05 eV on a centre and 1 point on a share nine times in ten, but another choice of orbitals often changes a share by 10 to 60% of itself, and typically moves a centre by 0.1 eV, or by 0.3 for an early metal's d and 0.7 for a metal's p."}, "notes": ["Our DFT code projects the states on free atoms' orbitals, made orthogonal by Löwdin's method, and our own script averages over energy, so counts and shares are approximate.", "A shell's centre is the mean energy of the middle 80% of its filled states, over all its element's atoms, and its marks are the means around their 10% and 90% points. Its count includes its share of the bonds, so a formally empty shell has one too.", "Energies are from the Fermi level, and states are counted down to −12 eV, or −17 for In 5s and In 5p. A shell may have gaps between its marks, so its centre is a mean and needn't be a level. Weight in a distant band can pull a mark far out, and the centre too.", "Densities of states are of both spins, and are converged to about 5%, except beside narrow peaks and in dips. Those at the Fermi level are averaged over about 0.1 eV, so beside a steep edge they take in its tail.", "The rest of the states lies in shells that aren't named, such as most elements' outer s, or in no orbital, as between the atoms. Most metals' empty p shells aren't projected on, so their neighbours' counts and shares take in part of that weight.", "The empty d shell of Ca is projected on for the shares, and not for the counts.", "The d shell of Ca is wide enough to take in part of the neighbours' states, so its weight at the Fermi level can be too high.", "These states are calculated without spin–orbit coupling, which would split In 5p."], "values": {"filled_shells": {"Ag 4d": {"electrons_per_atom": 9.8, "centre_eV": -4.95, "lower_mark_eV": -5.7, "upper_mark_eV": -4.2}, "In 5s": {"electrons_per_atom": 1.6, "centre_eV": -5.41, "lower_mark_eV": -7.4, "upper_mark_eV": -1.6}, "In 5p": {"electrons_per_atom": 2.9, "centre_eV": -1.95, "lower_mark_eV": -5.3, "upper_mark_eV": -0.3}}, "states_at_the_fermi_level_per_eV_per_atom": 0.51, "mean_states_per_eV_per_atom_in_ranges_from_the_fermi_level": {"−1.5 to 0 eV": 0.44, "−0.3 to 0 eV": 0.49, "0 to 0.3 eV": 0.48, "0 to 1.5 eV": 0.45}, "shares_at_the_fermi_level_percent": {"In 5p": 51, "Ca 3d": 28, "Ag 4d": 5, "In 5s": 2, "the rest": 15}, "states_at_the_fermi_level_per_eV_per_atom_of_its_element": {"Ca 3d": 0.49, "Ag 4d": 0.056, "In 5s": 0.037, "In 5p": 0.91}}, "structure": {"cell": {"a": 11.326, "b": 4.509, "c": 7.192, "beta": 113.41}, "sites": [["Ca", "4i", 0.362, 0, 0.2382], ["Ag", "2a", 0, 0, 0], ["Ag", "4i", 0.101, 0, 0.4306], ["In", "4i", 0.3494, 0, 0.7642]], "relaxed_in": "r²SCAN", "starting_structure": "a calculated one from the Alexandria database"}, "ground_state": {"method": "r²SCAN", "program": "our DFT code", "energy_above_hull_meV_per_atom": 57, "magnetic_order": "none"}, "notes_on_the_results": {"notes": ["Within 1.5 eV of the Fermi level the density of states, per eV and atom and averaged over about 0.1 eV, is highest (0.55) at −0.45 eV. Within 1.5 eV of the Fermi level it is lowest (0.30) at +0.50 eV."]}, "run_times": {"this_property": ["Our DFT code, r²SCAN single point with density of states, 2 runs (7 atoms, 486 k-points, 2,560-point k-mesh for the density of states): 36 to 42 s each on 16 vCPUs (AMD EPYC).", "Of these, the runs added for the analysis of the shells (methods run: r²SCAN) used 11 vCPU-minutes.", "Of these, the runs added for the analysis of the Fermi level (methods run: r²SCAN) used 9.6 vCPU-minutes.", "A calculation may also rest on runs that weren't added for it."]}}